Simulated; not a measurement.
{"formula": "LaYbSe3", "space_group": "Cmcm", "property": "optical response and colour of a metal", "method": {"name": "r²SCAN+rVV10", "program": "dft", "known_error": "In our tests on 21 metals, its reflectance near 633 nm missed the measured one by 4 percentage points in the median, but by 19 to 28 in copper, TiN and AuAl₂, and in an earlier test by 38 in VN."}, "notes": ["The spectrum is that of independent particles, without local fields or spin–orbit coupling. The free electrons' damping isn't calculated, but taken as 0.1 eV. The transitions between bands are smeared by 0.1 eV, and their lifetimes, which would smooth peaks and dips, are left out.", "A reflectance is a flat surface's at normal incidence, and the colour is that of its mirror reflection in daylight. They and ε are means over polarisations. The film is free-standing and has that mean ε, and the sunlight is AM1.5G. The sphere is far smaller than the wavelength, and a value for a range is a mean over photon energy.", "The remaining notes are on the crystal's structure and ground state.", "r²SCAN binds trivalent Yb too weakly, by about 0.6 eV for each Yb atom beyond its usual error, and divalent YbCl₂ by 0.4, in our tests against measurement. It also puts Yb's filled 4f levels too high, which narrows the gap of a compound of divalent Yb or closes it.", "r²SCAN+rVV10 can give a metal moments that are too large, or that the real one lacks, and can choose the wrong order."], "caution": "Some of these results are doubtful; see the notes after them.", "values": {"unscreened_plasma_energy_of_free_electrons_eV": null, "polarisation_of_plasmon_and_onset": "none, as they are those of the mean ε", "lowest_plasmon_eV": null, "interband_onset_eV": null, "reflectance_percent": {"450 nm": 24, "550 nm": 23, "633 nm": 22, "650 nm": 21}, "permittivity_at_633_nm": {"ε1": 7.4, "ε2": 1.4}, "interband_ε2": {"0.5 eV": 22, "0.75 eV": 7.6, "1 eV": 2.8, "1.25 eV": 3.1, "1.5 eV": 1.8, "2 eV": 1.5, "3 eV": 2.1, "5 eV": 9.5}, "colour_CIELAB": {"L*": 55, "a*": 0, "b*": -2, "C*": 2}, "sunlight_absorbed_by_an_opaque_piece_percent": 77, "daylight_through_a_10_nm_film_percent": 74, "width_of_hyperbolic_range_eV": 0.0, "absorption_of_a_small_sphere_in_water_um2_per_um3": {"400 to 700 nm": 3.6, "700 to 1350 nm": 4.1}, "mean_interband_ε2_from_800_to_2500_nm": 5.5}, "structure": {"cell": {"a": 4.095, "b": 13.018, "c": 10.036}, "sites": [["La", "4c", 0, 0.2524, 0.25], ["Yb", "4a", 0, 0, 0], ["Se", "4c", 0, 0.9178, 0.25], ["Se", "8f", 0, 0.3562, 0.5634]], "relaxed_in": "r²SCAN+rVV10", "starting_structure": "a measured one from the Crystallography Open Database"}, "ground_state": {"method": "r²SCAN+rVV10", "program": "dft", "energy_above_hull_meV_per_atom": 34, "magnetic_order": "antiferromagnetic"}, "notes_on_the_results": {"notes": ["In this method it is a semimetal, whose few free carriers depend on how the Fermi level is smeared. Their plasma energy comes out about 0.5 eV (0.6 along a, 0.5 along b and 0.4 along c), which is too rough to count as a value, and the plasmon gets none either.", "Up to 8 eV, the mean ε₂ of the transitions between bands has local peaks of 33 at 0.4 eV and 10 at 5.4 eV. It is already over 1 at 0.3 eV, the lowest energy that is looked at, so no onset is given.", "Between 0.5 and 5 eV, a small sphere of it in water absorbs with its most prominent peak at 0.91 eV, where its cross-section for each volume is 9.2 μm² per μm³ and ε is −0.51 + 4.7i for the polarisation that absorbs most. By 5 eV that cross-section has risen further, to 31. The sphere's plasmon needs ε₁ near −3.5 and a small ε₂.", "From 0.43 eV to 0.93 eV, ε₁ is negative for one polarisation and positive for another, and that is the widest of several such stretches. But to count as hyperbolic it has to be larger in size than ε₂ in both, and no such range is 0.05 eV wide. Within that stretch it comes nearest at 0.66 eV, where ε is −3.1 + 7.5i along a, −0.28 + 14i along b and 3.6 + 9.1i along c.", "These are the figures of the magnetic order that is given, and can change much with that order. The plasma energy and colour can be far off if the moments are false. Correlation, which makes the electrons of a narrow f band heavier, is left out, so the real plasma energies are probably lower. Its magnetic order, with its orbitals, has less symmetry than the structure, and so adds to any difference between polarisations. Domains, or warmth, would average that part out. r²SCAN+rVV10 misplaces the f levels of La and Yb, so the transitions from or to them are unreliable.", "The remaining notes are on the crystal's structure and ground state.", "Learned potentials relaxed some other structures of this formula and put them higher, and DFT didn't calculate them, so one may still be lower.", "With an open 4f shell on Yb, the crystal may really have a gap: in our tests r²SCAN left none in NaYbS₂, to which HSE06 gave 2.2 eV.", "Spin–orbit coupling takes the ground state's density of states at the Fermi level from 0.30 to 0.41 per eV per atom."]}, "run_times": {"this_property": ["r²SCAN+rVV10 single point with independent-particle optics (20 atoms, 200 k-points, 214 empty bands, spin-polarised): 3.5 h on 32 vCPUs (Intel Xeon)."]}}